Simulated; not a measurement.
{"formula": "Na3B6O10Br", "space_group": "Pnma", "property": "orbital make-up of the electronic states", "method": {"name": "r²SCAN, with Löwdin's projections of the states", "program": "our DFT code", "known_error": "In our tests on 61 crystals, our DFT code and VASP agreed within 0.05 eV on a centre and 1 point on a share nine times in ten, but another choice of orbitals often changes a share by 10 to 60% of itself, and typically moves a centre by 0.1 eV, or by 0.3 for an early metal's d and 0.7 for a metal's p."}, "notes": ["Our DFT code projects the states on free atoms' orbitals, made orthogonal by Löwdin's method, and our own script averages over energy, so counts and shares are approximate.", "A shell's centre is the mean energy of the middle 80% of its filled states, over all its element's atoms, and its marks are the means around their 10% and 90% points. Its count includes its share of the bonds, so a formally empty shell has one too.", "What a shell has below the lowest energy that is counted, as in the 2s bands of N, O and F, is left out, so its count can be short.", "Energies are from the valence-band top, and states are counted down to −12 eV. A shell may have gaps between its marks, so its centre is a mean and needn't be a level. Weight in a distant band can pull a mark far out, and the centre too.", "The shares of the highest filled and the lowest empty state are means over any states that are degenerate with them. Those within 0.3 eV can differ, since a flatter band nearby can outweigh that state.", "These states are calculated without spin–orbit coupling, which would split Br 4p.", "The remaining notes are on the crystal's structure and ground state.", "The gap in r²SCAN is typically 20 to 30% too narrow, by our tests."], "caution": "Some of these results are doubtful; see the notes after them.", "values": {"filled_shells": {"B 2p": {"electrons_per_atom": 1.1, "centre_eV": -5.79, "lower_mark_eV": -8.1, "upper_mark_eV": -2.9}, "O 2p": {"electrons_per_atom": 4.9, "centre_eV": -3.7, "lower_mark_eV": -8.1, "upper_mark_eV": -1.1}, "Br 4p": {"electrons_per_atom": 5.7, "centre_eV": -0.28, "lower_mark_eV": -0.6, "upper_mark_eV": 0.0}}, "shares_within_0.3_eV_of_the_valence_band_top_percent": {"Br 4p": 91, "O 2p": 7, "the rest": 2}, "shares_within_0.3_eV_of_the_conduction_band_bottom_percent": {"O 2p": 2, "B 2p": 1, "Br 4p": 1, "the rest": 96}, "shares_of_the_highest_filled_state_percent": {"Br 4p": 92, "O 2p": 7, "B 2p": 1, "the rest": 1}, "shares_of_the_lowest_empty_state_percent": {"O 2p": 1, "B 2p": 1, "the rest": 98}}, "structure": {"cell": {"a": 12.805, "b": 9.895, "c": 7.492}, "sites": [["Na", "4a", 0, 0, 0], ["Na", "4b", 0, 0, 0.5], ["Na", "4c", 0.1918, 0.25, 0.0957], ["B", "4c", 0.0064, 0.25, 0.7554], ["B", "4c", 0.182, 0.25, 0.619], ["B", "8d", 0.1607, 0.6186, 0.2491], ["B", "8d", 0.2274, 0.0188, 0.5167], ["O", "4c", 0.1124, 0.25, 0.774], ["O", "4c", 0.2942, 0.25, 0.6817], ["O", "8d", 0.0464, 0.6298, 0.253], ["O", "8d", 0.1646, 0.1296, 0.5108], ["O", "8d", 0.1858, 0.5112, 0.1238], ["O", "8d", 0.2034, 0.5956, 0.4246], ["Br", "4c", 0.4619, 0.25, 0.2894]], "relaxed_in": "r²SCAN", "starting_structure": "a calculated one from the Materials Project"}, "ground_state": {"method": "r²SCAN", "program": "our DFT code", "energy_above_hull_meV_per_atom": 0, "magnetic_order": "none"}, "notes_on_the_results": {"notes": ["The rest of the states lies in shells that aren't named, such as most elements' outer s, or in no orbital, as between the atoms. At the conduction-band bottom it is so large that the named shells are a poor description. Most metals' empty p shells aren't projected on, so their neighbours' counts and shares take in part of that weight.", "The remaining notes are on the crystal's structure and ground state.", "The crystal's relaxation moved far from the starting structure."]}, "run_times": {"this_property": ["Our DFT code, r²SCAN single point with density of states (80 atoms, 36 k-points, 240-point k-mesh for the density of states): 4.0 min on 16 vCPUs (AMD EPYC)."]}}